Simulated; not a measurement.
{"formula": "Zr3Fe2Pd2As4", "space_group": "Pm", "property": "magnetic moments under pressure", "method": {"name": "r²SCAN, from cells of slightly less and more volume with the shape and atoms relaxed, at 0 K", "program": "dft", "known_error": "In our tests of r²SCAN on three strongly magnetic metals, the net moment's fall with pressure was within 12% of the measured one in two of them, but three times too small in YFe₂, and in 29 crystals whose d ln m/d ln V was 1 or more, another meta-GGA found no magnetic order in half, and typically differed by a factor of two in the rest."}, "notes": ["The remaining notes are on the crystal's structure and ground state.", "r²SCAN puts the magnetic metals Cr, Fe and Co too low in energy beside many of their compounds, so one that has been made can seem unstable, most of all where that element is among its competing phases.", "r²SCAN can give a metal moments that are too large, or that the real one lacks, and can choose the wrong order."], "structure": {"cell": {"a": 6.613, "b": 3.852, "c": 7.606, "beta": 88.63}, "sites": [["Zr", "1a", 0, 0, 0], ["Zr", "1a", 0.4942, 0, 0.8612], ["Zr", "1b", 0.5802, 0.5, 0.4962], ["Fe", "1a", 0.434, 0, 0.2178], ["Fe", "1b", 0.6535, 0.5, 0.1335], ["Pd", "1a", 0.8982, 0, 0.6165], ["Pd", "1b", 0.1971, 0.5, 0.7398], ["As", "1a", 0.2865, 0, 0.5281], ["As", "1a", 0.8013, 0, 0.3017], ["As", "1b", 0.2772, 0.5, 0.0788], ["As", "1b", 0.7866, 0.5, 0.8216]], "relaxed_in": "r²SCAN", "starting_structure": "a calculated one from the Open Quantum Materials Database"}, "values": {"log_moment_slope_with_log_volume": 1.22, "hydrostatic_bulk_modulus_GPa": 121}, "ground_state": {"method": "r²SCAN", "program": "dft", "energy_above_hull_meV_per_atom": 59, "magnetic_order": "ferromagnetic"}, "notes_on_the_results": {"notes": ["With 2% less and more volume (steps of 0.02 in ln V), and the shape and atoms relaxed, in the same magnetic order, the pressure changes by +2.54 and −2.29 GPa, which is a bulk modulus of 121 GPa. Each 1% of volume changes a by 0.39%, b by 0.31% and c by 0.31%, and the angles too.", "The integral of the spin density's size, which is 0.58 μB per atom, changes by −2.47% when squeezed and by +2.41% when stretched, so d ln m/d ln V is 1.22. The net moment changes by −0.023 and +0.022 μB per formula unit."]}, "run_times": {"this_property": ["r²SCAN relaxation in a fixed cell, 7 runs (11 atoms, 448 k-points, spin-polarised): from 1.9 min (3 steps) to 3.7 min (5 steps) on 16 vCPUs (Intel Xeon), summing to 18 min."]}}